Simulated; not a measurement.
{"formula": "CuS", "space_group": "P6_3/mmc", "property": "Seebeck coefficient against doping and temperature", "of": {"carriers": "electrons"}, "method": {"name": "Boltzmann equation at a constant relaxation time, on r²SCAN's bands with spin–orbit coupling", "program": "The DFT code and BoltzTraP2 26.3.1", "known_error": "In our tests on six undoped semimetals at 300 K, it had the wrong sign in four, and missed the measured coefficients by 9 to 177 μV/K. In later tests with the DFT code on ScAs and WSi₂, whose bands overlap by over 1 eV, it had the right signs, and missed their small coefficients by up to 7 μV/K. Our only test on a doped crystal whose bands overlap by over 0.1 eV in r²SCAN was Cu₃SbSe₄, which is really a semiconductor, and there it missed measured coefficients by up to 340 μV/K. Our checks add no k-points between the lines that a note describes, so a value can occasionally be off by several times what they show, above all where many bands cross near an edge, as in a supercell."}, "notes": ["Each mass is that of one parabolic band with as many electrons and the same conductivity or Seebeck coefficient. Those are of the electrons alone, and count the undoped crystal's own among them. The Seebeck mass is null where no such band was found.", "The values without an axis are for grains of all orientations side by side.", "While one sign of carrier conducts, the coefficient depends on how the relaxation time changes with energy, and not on its length. The second set of values has scattering in proportion to the density of states, which in doped crystals missed measurements by more, nearly always falling short, and sometimes had the wrong sign. Among undoped semimetals it had the measured sign in CoSi, NbP, NbAs, TaAs and ScAs, but on r²SCAN's bands not in Fe₂VAl.", "Doping only moves the Fermi level in the static crystal's bands, which is crude at 10²¹ per cm³. Phonon drag and polarons are left out, and whether the crystal can be so doped or so heated isn't calculated.", "The remaining notes are on the crystal's structure and ground state.", "A real form can lie above another if it is made at high pressure or temperature. DFT can also misrank two forms, as r²SCAN puts rutile above anatase, and hcp Co above bcc."], "caution": "Some of these results are doubtful; see the notes after them.", "structure": {"cell": {"a": 3.771, "c": 16.34}, "sites": [["Cu", "2c", "1/3", "2/3", 0.25], ["Cu", "4f", "1/3", "2/3", 0.6071], ["S", "2d", "1/3", "2/3", 0.75], ["S", "4e", 0, 0, 0.0643]], "relaxed_in": "r²SCAN", "starting_structure": "a measured one from the Crystallography Open Database"}, "values": {"net_doping_per_cm3": [1e+18, 1e+19, 1e+20, 1e+21], "seebeck_coefficient_microvolt_per_K": {"300 K": [8, 8, 8, 9], "600 K": [16, 16, 16, 18], "900 K": [24, 24, 24, 27]}, "seebeck_coefficient_with_scattering_by_density_of_states_microvolt_per_K": {"300 K": [2, 2, 2, 3], "600 K": [3, 4, 4, 7], "900 K": [5, 5, 5, 9]}, "seebeck_coefficient_by_axis_microvolt_per_K": {"a": {"300 K": [8, 8, 8, 9], "600 K": [16, 16, 16, 18], "900 K": [24, 24, 24, 28]}, "c": {"300 K": [7, 7, 7, 7], "600 K": [16, 16, 16, 15], "900 K": [27, 27, 27, 24]}}, "conductivity_over_relaxation_time_1e18_per_ohm_m_s": {"300 K": [240, 240, 230, 220], "600 K": [230, 230, 230, 220], "900 K": [230, 230, 230, 220]}, "conductivity_over_relaxation_time_by_axis_1e18_per_ohm_m_s": {"a": {"300 K": [330, 330, 330, 310], "600 K": [330, 330, 330, 310], "900 K": [330, 330, 330, 310]}, "c": {"300 K": [39, 39, 39, 37], "600 K": [40, 40, 39, 37], "900 K": [40, 40, 40, 38]}}, "undoped_seebeck_coefficient_microvolt_per_K": {"300 K": 8, "600 K": 16, "900 K": 24}, "undoped_seebeck_coefficient_with_scattering_by_density_of_states_microvolt_per_K": {"300 K": 2, "600 K": 3, "900 K": 5}, "undoped_seebeck_coefficient_by_axis_microvolt_per_K": {"a": {"300 K": 8, "600 K": 16, "900 K": 24}, "c": {"300 K": 7, "600 K": 16, "900 K": 27}}, "undoped_conductivity_over_relaxation_time_1e18_per_ohm_m_s": {"300 K": 240, "600 K": 230, "900 K": 230}, "undoped_conductivity_over_relaxation_time_by_axis_1e18_per_ohm_m_s": {"a": {"300 K": 330, "600 K": 330, "900 K": 330}, "c": {"300 K": 39, "600 K": 40, "900 K": 40}}, "undoped_carriers_of_each_sign_per_cm3": {"300 K": 7e+21, "600 K": 7e+21, "900 K": 7e+21}, "fermi_level_above_the_conduction_band_bottom_eV": {"300 K": [0.66, 0.66, 0.66, 0.72], "600 K": [0.66, 0.66, 0.66, 0.72], "900 K": [0.66, 0.66, 0.67, 0.72]}, "conductivity_mass_in_electron_masses": {"300 K": [4.6, 4.6, 4.6, 5.0], "600 K": [4.6, 4.6, 4.7, 5.0], "900 K": [4.7, 4.7, 4.7, 5.0]}, "seebeck_mass_in_electron_masses": {"300 K": [null, null, null, null], "600 K": [null, null, null, null], "900 K": [null, null, null, null]}, "overlap_of_these_bands_eV": 1.68}, "ground_state": {"method": "r²SCAN", "program": "dft", "energy_above_hull_meV_per_atom": 8, "magnetic_order": "none"}, "notes_on_the_results": {"notes": ["The undoped crystal's own electrons and holes change the coefficient by 10 μV/K or more up to 10²¹ per cm³ at 300 K, up to 10²¹ at 600 K and up to 10²¹ at 900 K, and the second set's often at heavier doping and lower temperature too. Those values, of which some even have their sign reversed, hang on the overlap, and on giving electrons and holes the same relaxation time. r²SCAN can close a real gap. HSE06 gives these bands no gap.", "The bands have an overlap of 1.68 eV, against an overlap of 1.74 eV without spin–orbit coupling. A narrow gap or an overlap can change much with the method, and these results with it.", "The sums count the calculated bands' states within 1.2 eV of the band edges, with BoltzTraP2's limit on the Fermi function's argument (fd._FD_XMAX) set to 60. For the second set, our script finds the mean squared velocity at each energy in bins of 0.005 meV, on up to eight randomly shifted k-meshes.", "BoltzTraP2 interpolated the bands from 1,269 k-points that symmetry leaves distinct, and misses further points in and around the overlap by about 1 meV. The crystal's lattice planes lie up to 16.3 Å apart, so each k-point near a band edge was put on a line of 12 across the zone, at right angles to those planes. As a check, the sums were repeated with lines of half as many, and with a Fourier series that is smoother from one line to the next, and on a coarser mesh of the interpolated bands, each time with other random shifts. That changes the given tables of Seebeck coefficients and conductivities by 3% or less, with a coefficient's size taken as at least 86 μV/K and at most 500.", "If the real crystal has a gap, even HSE06 may leave it too narrow or closed, since the structure was relaxed without one, which can move the bonds that set it.", "The undoped values hang on the overlap, and the coefficient above all on the assumption that electrons and holes have the same relaxation time.", "No doping that was calculated gives the coefficient the carriers' own sign, so they have no power factor.", "The remaining notes are on the crystal's structure and ground state.", "The crystal lies 8 meV per atom above another structure of this formula, one from our own calculations in space group R-3m."]}, "run_times": {"this_property": ["r²SCAN+SOC single point with band energies, 4 runs (12 atoms, 363 k-points): from 19 s (bands at 69 k-points) to 45 s (bands at 248 k-points) on 16 vCPUs (AMD EPYC), summing to 2.2 min.", "r²SCAN+SOC single point with band energies, 4 runs (12 atoms, 363 k-points, bands at 197 k-points): 59 s to 1.8 min each on 16 vCPUs (Intel Xeon), summing to 5.8 min.", "BoltzTraP2, band interpolation and Boltzmann transport, 4 runs (12 atoms, 16 bands): from 60 s to 2.6 min (both of those: 1,269 irreducible k-points) on 4 vCPUs (AMD EPYC), summing to 7.5 min.", "Together these used 2.6 vCPU-hours."]}}